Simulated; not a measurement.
{"formula": "AlN", "space_group": "P6_3mc", "property": "point defect", "of": {"defect": "N vacancy", "site": ["N", "2a", 0, 0, 0.3105]}, "method": {"name": "HSE06 supercell at one k-point, with the atoms held where r²SCAN left them after a search in PBEsol, and corrected for its size", "program": "VASP 6.6.1, with our DFT code for the band gap and the permittivities, and pydefect 0.10.1 for the correction", "known_error": "Seven anion vacancies' levels were 0.5 eV from measured ones on average."}, "notes": ["VASP then ran HSE06 on six of the defect's structures and on the perfect cell, with the atoms held. Those are the states that were stable in r²SCAN or might become so, and the hybrid hasn't tested any other charge. The valence-band top is the perfect cell's highest level, moved by r²SCAN's step from its k-point to the true top, and the gap of 5.3 eV is HSE06's by our DFT code.", "The remaining notes are on the crystal's structure and ground state.", "A crystal with this formula and space group has been made, but this one began from another, predicted structure, and needn't have the same arrangement of atoms.", "The gap in r²SCAN is typically 20 to 30% too narrow, by our tests."], "caution": "Some of these results are doubtful; see the notes after them.", "values": {"host_band_gap_eV": 5.31, "stable_charges": [3, 2, 1, 0, -1], "transition_levels": [{"charges": "+3/+2", "above_valence_band_eV": 0.73, "below_conduction_band_eV": 4.58}, {"charges": "+2/+1", "above_valence_band_eV": 0.94, "below_conduction_band_eV": 4.36}, {"charges": "+1/0", "above_valence_band_eV": 4.12, "below_conduction_band_eV": 1.18}, {"charges": "0/-1", "above_valence_band_eV": 4.65, "below_conduction_band_eV": 0.66}]}, "structure": {"cell": {"a": 3.097, "c": 10.034}, "sites": [["Al", "2a", 0, 0, 0], ["Al", "2b", "1/3", "2/3", 0.2489], ["N", "2a", 0, 0, 0.3105], ["N", "2b", "1/3", "2/3", 0.0605]], "relaxed_in": "r²SCAN", "starting_structure": "a calculated one from the Open Quantum Materials Database"}, "ground_state": {"method": "r²SCAN", "program": "our DFT code", "energy_above_hull_meV_per_atom": 13, "magnetic_order": "none"}, "notes_on_the_results": {"notes": ["Charges from +3 to −3 were calculated, in a supercell of 96 atoms whose images lie 10.0 Å apart. There, at one mean-value k-point, away from Γ, VASP relaxed 20 defect structures with PBEsol, and then, with r²SCAN, the best at each charge that the defect held. A relaxation stops, often at its first step in the second functional, once it is predicted to gain under 4 meV more in the first or 8 meV in the second, and that gain is counted. One that runs out of steps may have up to 50 meV left. The size correction (after Kumagai and Oba) uses a static permittivity of 7.9 to 8.5 by axis. Of two sites it is on the one that is lowest at a charge of +3, by 0.26 eV in PBEsol. Its other charges were started only there, and on another site its levels may differ.", "As the Fermi level rises through the gap, the defect's charge goes from +3 to +2, then +1, then 0, then −1. (+3/+2) lies 0.73 eV above the valence-band top and 4.58 eV below the conduction-band bottom. (+2/+1) lies 0.94 eV above the valence-band top and 4.36 eV below the conduction-band bottom. (+1/0) lies 4.12 eV above the valence-band top and 1.18 eV below the conduction-band bottom. (0/−1) lies 4.65 eV above the valence-band top and 0.66 eV below the conduction-band bottom.", "Counting from the valence-band top, the study from r²SCAN's energies, in the same gap, has (+3/+2) at 0.77 eV; (+2/+1) at 1.09 eV; (+1/0) at 4.14 eV; (0/−1) at 4.82 eV.", "At a charge of +3, its 4 nearest Al (at first 1.89 Å away) move by 0.4 to 0.6 Å outwards. At a charge of +2, with one unpaired electron, its 4 nearest Al (at first 1.89 Å away) move about 0.25 Å outwards. At a charge of +1, its 4 nearest Al (at first 1.89 Å away) move about 0.1 Å outwards. At a charge of 0, with one unpaired electron, its 4 nearest Al (at first 1.89 Å away) move by under 0.05 Å on average. At a charge of −1, its 4 nearest Al (at first 1.89 Å away) move about 0.05 Å inwards.", "The charge +2 is stable by only 0.10 eV, which is within this method's error, so it may not be stable at all. HSE06 often makes so wide a gap too narrow, by a few tenths of an eV or, in the widest, by over 2 eV, so levels may lie further from one edge or both than is given, and one just inside the true gap may be missed.", "The remaining notes are on the crystal's structure and ground state.", "The crystal lies 13 meV per atom above another structure of this formula, a measured one (COD 9008860) in space group P6_3mc too but with its atoms arranged differently."]}, "run_times": {"this_property": ["Our DFT code, r²SCAN single point (8 atoms, 192 k-points): 7 s on 4 vCPUs (AMD EPYC).", "Our DFT code, HSE06 single point (8 atoms, 72 k-points): 8 s on 16 vCPUs (AMD EPYC).", "Our DFT code, r²SCAN single point with band energies (8 atoms, 300 k-points, bands at 4 k-points): 7 s on 4 vCPUs (AMD EPYC).", "Our DFT code, r²SCAN DFPT Γ-point phonons, permittivity and Born charges with their ground state (8 atoms, 192 k-points, further k-points of its own for the field's response): 11 s on 16 vCPUs (AMD EPYC).", "pydefect, finite-size charge corrections, 28 runs: 2 to 3 s each on 4 vCPUs, summing to 57 s.", "Its runs, timed or not, include those on the perfect crystal, and the semilocal search for the defect's structures."]}}